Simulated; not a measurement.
{"formula": "Bi3AsTe6", "space_group": "R3m", "property": "lattice thermal conductivity", "of": {"temperature_K": 300}, "method": {"name": "the phonons' Boltzmann equation with three-phonon, four-phonon and isotope scattering, and wave-like tunnelling between branches, on forces from r²SCAN+rVV10", "program": "The DFT code, phono3py 4.13 and FourPhonon 1.3, with our own scripts for the force constants", "known_error": "In our tests near 300 K, some in PBEsol, crystals that were too anharmonic for this method or had imaginary modes came out at 0.3 to 4 times the measured value."}, "notes": ["Bi and As are ordered here on sites with like surroundings, over which a real sample may mix them at random. The conductivity is the ordered model's. Scattering by disorder is left out, so the disordered alloy's may be several times lower, above all where it mixes unlike masses.", "An element's sites are numbered in the order in which the structure lists them.", "Wavevectors q are in the reciprocal axes of the conventional cell.", "The vibrations are calculated without spin–orbit coupling, which can shift them with such heavy atoms.", "The remaining notes are on the crystal's structure and ground state.", "Without spin–orbit coupling, the gap in r²SCAN+rVV10 of a compound of Pb, Bi or Po can be far wider than the real one, as it is in PbTe and Bi₂Te₃.", "With spin–orbit coupling a gap in r²SCAN+rVV10 is usually too narrow, so it needn't be nearer the real one than the gap without."], "caution": "Some of these results are doubtful; see the notes after them.", "values": {"conductivity_W_per_m_K": null}, "structure": {"cell": {"a": 4.304, "c": 62.139}, "sites": [["Bi", "3a", 0, 0, 0], ["Bi", "3a", 0, 0, 0.1056], ["Bi", "3a", 0, 0, 0.506], ["As", "3a", 0, 0, 0.6049], ["Te", "3a", 0, 0, 0.2009], ["Te", "3a", 0, 0, 0.2998], ["Te", "3a", 0, 0, 0.4107], ["Te", "3a", 0, 0, 0.6952], ["Te", "3a", 0, 0, 0.8058], ["Te", "3a", 0, 0, 0.9148]], "relaxed_in": "r²SCAN+rVV10", "starting_structure": "a calculated one, made by putting other elements into a structure from the Materials Project or the Crystallography Open Database and relaxing it with the learned potential PET-OMat"}, "ground_state": {"method": "r²SCAN+rVV10", "program": "dft", "energy_above_hull_meV_per_atom": 21, "magnetic_order": "none"}, "notes_on_the_results": {"notes": ["The conductivity isn't settled, since at 300 K the calculated widths of its phonons are on average 23.3% of their frequencies, counting none as over 100%, and we trust this perturbation theory only up to 8%. The fitted force constants give no imaginary phonon.", "Much of the heat would pass by tunnelling between modes, which this method overestimates in a crystal of weakly bound layers, chains or molecules. The solution itself came to 0.45 W/(m K), as a mean over directions. That and the figures below may be far off, and count as no values. In our tests, crystals that were too anharmonic mostly came out at 0.4 to 0.9 times their measured conductivities, but CuI at 4 times. The force constants were fitted to the forces in 142 randomly displaced supercells, with Born charges found by perturbation theory with r²SCAN.", "By direction, the solution came to 0.56 W/(m K) in the plane of a and b, and 0.24 along c. The lowest isn't settled, since much of it is tunnelling between modes, which this method overestimates across weakly bound layers or chains.", "The heat capacity is 1.23 MJ/(m³ K). In displacements as large as classical thermal motion's, the cubic forces are 21% of the harmonic ones. The strongest bonds set that figure, which says little of a loosely held atom. Over all the modes, most of which carry little heat, the phonons' widths are on average 23.3% of their frequencies. Four-phonon collisions make 25% of the scattering of those that carry the heat.", "Half of the heat is carried by phonons below 27 cm⁻¹, and nine tenths below 117, in a spectrum that reaches 174. Half is carried by free paths of over 3.6 nm, in modes that hold 1.7% of the heat capacity. Half is carried by phonons that are faster than 1.1 km/s, and half by those that live longer than 3.8 ps. These medians follow whichever modes still carry the heat, so more scattering can raise them.", "By frequency, in steps of 20 cm⁻¹ from zero, the shares of the heat are 28, 37, 10, 3, 7, 6 and 8%, with 1% above 140. By branch, counted from the lowest at each wavevector, the first 6 carry 13, 12, 11, 6, 21 and 6%, and the other 24 together 31%.", "These are the 8 modes with the largest shares of the heat on this mesh of 1,089 wavevectors, each with its number of equivalent wavevectors, its frequency, speed and lifetime, and their joint share: branch 3 at q = (0, 0, 1/3), ×2, 4 cm⁻¹, 2.1 km/s, 240 ps, 3.5%; branch 5 at q = (1/11, 0, 0), ×6, 23 cm⁻¹, 2.2 km/s, 7.7 ps, 2.9%; branch 5 at q = (1/11, 0, 1/3), ×6, 24 cm⁻¹, 2.0 km/s, 9.6 ps, 2.6%; branch 1 at q = (1/11, 0, 1/3), ×6, 12 cm⁻¹, 1.6 km/s, 12 ps, 2.3%; branch 5 at q = (0, 1/11, 1/3), ×6, 23 cm⁻¹, 2.4 km/s, 5.8 ps, 2.3%; branch 1 at q = (1/11, 0, 2/3), ×6, 11 cm⁻¹, 1.4 km/s, 20 ps, 2.2%; branch 1 at q = (1/11, 0, 0), ×6, 13 cm⁻¹, 1.8 km/s, 8.5 ps, 1.9%; branch 5 at q = (0, 1/11, 2/3), ×6, 23 cm⁻¹, 2.3 km/s, 5.0 ps, 1.6%. The modes nearest Γ also stand for the longer waves that the mesh misses, so their shares, and those of the lowest frequencies, depend on the mesh. The four-phonon rates are sampled at random, so the lifetime and share of a mode that is scattered mostly that way can be far off.", "It would be 22% higher without four-phonon scattering, the same with one isotope of each element, and the same by relaxation times. Tunnelling between modes gives 53% of it, or 0.24 W/(m K), which is left out of the shares of the heat above. Our own correction for the longest sound waves, which phono3py's mesh samples poorly, has taken 3% off the conductivity. In grains of 100 nm, whose walls scatter every phonon, it is 0.43 W/(m K), or 96% as much. Of the heat in those grains, tunnelling aside, half is carried below 31 cm⁻¹ and nine tenths below 120, and the lowest three branches carry 34%. Tunnelling isn't calculated again for the mean values without four-phonon scattering, with one isotope of each element and in grains, but is held at 0.24 W/(m K).", "By the fitted force constants, the lowest optical mode at Γ is 13 cm⁻¹, moving the atoms mostly perpendicular to c, with 46% of its kinetic energy on Bi (21% on Bi1 and 13% on Bi2), 39% on Te and 16% on As; and the lowest mode of the waves that double the cell, at q = (0, 0, 3/2), is 10 cm⁻¹, moving the atoms mostly perpendicular to c, with 45% of its kinetic energy on Te (17% on Te6 and 14% on Te2), 35% on Bi (35% on Bi1) and 20% on As. Under 40 cm⁻¹ the fit can be off by tens of cm⁻¹, and can hide a weak instability.", "At 300 K its phonons are strongly damped. Heat then also shifts their frequencies, which is left out, and can change the value by a third or more.", "In its harmonic spectrum, by frozen waves, a mode at Γ or on the zone's boundary is too soft, beside the calculation's noise, to be sure of its frequency or that it's real."]}, "run_times": {"this_property": ["Drawing of randomly displaced supercells: 1 s on 4 vCPUs (Intel Xeon).", "r²SCAN+rVV10 single point, 146 runs: from 26 s (30 atoms, 32 k-points) to 2.2 min (50 atoms, 32 k-points) on 16 vCPUs (AMD EPYC), summing to 2.2 h.", "r²SCAN DFPT permittivity and Born charges with their ground state (10 atoms, 169 k-points, further k-points of its own for the field's response): 2.0 min on 16 vCPUs (AMD EPYC).", "phono3py and FourPhonon, phonon Boltzmann transport with three-phonon scattering and randomly sampled four-phonon processes, after a fit of force constants to given forces (10 atoms, 1,089 three-phonon q-points): 6.8 min on 16 vCPUs (AMD EPYC).", "Together these used 37 vCPU-hours."]}}